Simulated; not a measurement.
{"formula": "SrSc2Mg9", "space_group": "R-3m", "property": "magnetic moments under pressure", "method": {"name": "r²SCAN, from cells of slightly less and more volume with the shape and atoms relaxed, at 0 K", "program": "dft", "known_error": "In our tests of r²SCAN on three strongly magnetic metals, the net moment's fall with pressure was within 12% of the measured one in two of them, but three times too small in YFe₂, and in 29 crystals whose d ln m/d ln V was 1 or more, another meta-GGA found no magnetic order in half, and typically differed by a factor of two in the rest."}, "caution": "The crystal's structure or ground state is in some doubt; see the notes after the results.", "structure": {"cell": {"a": 6.004, "c": 29.301}, "sites": [["Sr", "3a", 0, 0, 0], ["Sc", "6c", 0, 0, 0.1492], ["Mg", "3b", 0, 0, 0.5], ["Mg", "6c", 0, 0, 0.3344], ["Mg", "18h", 0.1634, 0.8366, 0.2458]], "relaxed_in": "r²SCAN", "starting_structure": "a calculated one from the Alexandria database"}, "values": {"log_moment_slope_with_log_volume": 1.23, "hydrostatic_bulk_modulus_GPa": 38.8}, "ground_state": {"method": "r²SCAN", "program": "dft", "energy_above_hull_meV_per_atom": 43, "magnetic_order": "ferromagnetic", "kind_of_order_is_decided_in_this_method": false}, "notes_on_the_results": {"notes": ["With 2% less and more volume (steps of 0.02 in ln V), and the shape and atoms relaxed, in the same magnetic order, the pressure changes by +0.81 and −0.75 GPa, which is a bulk modulus of 38.8 GPa. Each 1% of volume changes a by 0.33% and c by 0.33%.", "The integral of the spin density's size, which is 0.09 μB per atom, changes by −2.22% when squeezed and by +2.70% when stretched, so d ln m/d ln V is 1.23. The net moment changes by −0.008 and +0.011 μB per formula unit.", "The remaining notes are on the crystal's structure and ground state.", "The magnetic order is undecided, since the lowest states are too close to rank with confidence. DFT often gives a metal weak moments that the real one lacks, so this one's may not be real."]}, "run_times": {"this_property": ["r²SCAN relaxation in a fixed cell, 5 runs (12 atoms, 320 k-points, spin-polarised): from 16 s (1 step) to 58 s (3 steps) on 16 vCPUs, summing to 3.2 min."]}}